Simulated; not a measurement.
{"formula": "C3H4CuN3S", "space_group": "P2_1/c", "property": "electric field gradients and quadrupole couplings", "method": {"name": "r²SCAN+rVV10", "program": "dft", "known_error": "In our tests on 74 crystals, 83 quadrupole couplings of various elements lay typically 10% from the measured ones, and within 25% four times in five, though small ones can be far off."}, "notes": ["The gradients are for atoms at rest. Vzz is the tensor's principal value of largest size. A coupling is the size of eQVzz/h, for the isotope's tabulated quadrupole moment Q (Stone, IAEA, INDC(NDS)-0833, 2021). A site's number counts its element's sites in the structure's order.", "Our tests had no ²H, and no ¹⁴N in a molecule. Where water or a CH₃, NH₃ or NH₄ group turns, a measured coupling is an average, and can be far smaller.", "The remaining notes are on the crystal's structure and ground state.", "r²SCAN+rVV10 puts Cu's and Ag's filled d levels too high, so such a compound's gap is typically 0.6 to 1.1 eV too narrow, and can close."], "caution": "Some of these results are doubtful; see the notes after them.", "values": {"sites": {"Cu": {"Vzz_1e21_V_per_m2": -3.83, "asymmetry": 0.97, "isotope": "63Cu", "quadrupole_coupling_size_MHz": 20.4, "highest_NQR_line_MHz": 11.7}, "C1": {"Vzz_1e21_V_per_m2": -1.37, "asymmetry": 0.29}, "C2": {"Vzz_1e21_V_per_m2": -2.04, "asymmetry": 0.07}, "C3": {"Vzz_1e21_V_per_m2": 3.68, "asymmetry": 0.09}, "N1": {"Vzz_1e21_V_per_m2": 7.28, "asymmetry": 0.63, "isotope": "14N", "quadrupole_coupling_size_MHz": 3.6, "highest_NQR_line_MHz": 3.26}, "N2": {"Vzz_1e21_V_per_m2": -6.98, "asymmetry": 0.91, "isotope": "14N", "quadrupole_coupling_size_MHz": 3.45, "highest_NQR_line_MHz": 3.37}, "N3": {"Vzz_1e21_V_per_m2": -5.65, "asymmetry": 0.12, "isotope": "14N", "quadrupole_coupling_size_MHz": 2.79, "highest_NQR_line_MHz": 2.18}, "H1": {"Vzz_1e21_V_per_m2": 2.91, "asymmetry": 0.09, "isotope": "2H", "quadrupole_coupling_size_MHz": 0.201, "highest_NQR_line_MHz": 0.156}, "H2": {"Vzz_1e21_V_per_m2": 2.81, "asymmetry": 0.07, "isotope": "2H", "quadrupole_coupling_size_MHz": 0.194, "highest_NQR_line_MHz": 0.149}, "H3": {"Vzz_1e21_V_per_m2": 2.75, "asymmetry": 0.07, "isotope": "2H", "quadrupole_coupling_size_MHz": 0.19, "highest_NQR_line_MHz": 0.146}, "H4": {"Vzz_1e21_V_per_m2": 2.71, "asymmetry": 0.05, "isotope": "2H", "quadrupole_coupling_size_MHz": 0.187, "highest_NQR_line_MHz": 0.143}, "S": {"Vzz_1e21_V_per_m2": 21.3, "asymmetry": 0.24, "isotope": "33S", "quadrupole_coupling_size_MHz": 35.7, "highest_NQR_line_MHz": 18.0}}}, "structure": {"cell": {"a": 8.563, "b": 5.004, "c": 12.03, "beta": 114.37}, "sites": [["Cu", "4e", 0.0071, -0.0006, 0.342], ["C", "4e", 0.1982, 0.0067, 0.1518], ["C", "4e", 0.2586, 0.1059, 0.9976], ["C", "4e", 0.4225, 0.7205, 0.1227], ["N", "4e", 0.1089, 0.2234, 0.0971], ["N", "4e", 0.1465, 0.218, 0.4983], ["N", "4e", 0.2966, 0.5678, 0.5912], ["H", "4e", 0.311, 0.0941, 0.9302], ["H", "4e", 0.3858, 0.5639, 0.1697], ["H", "4e", 0.424, 0.6402, 0.039], ["H", "4e", 0.4506, 0.2037, 0.8182], ["S", "4e", 0.1903, 0.6735, 0.772]], "relaxed_in": "r²SCAN+rVV10", "starting_structure": "a measured one from the Crystallography Open Database"}, "ground_state": {"method": "r²SCAN+rVV10", "program": "dft", "energy_above_hull_meV_per_atom": 212, "magnetic_order": "none"}, "notes_on_the_results": {"notes": ["By Löwdin's projections, Cu's d orbitals hold 9.78 electrons, and dxy + dx²−y² − (dxz + dyz)/2 − dz² is −0.01, with z along the axis of Vzz. These counts move charge from anions to cations, so they compare only between sites with like neighbours, and to about 0.03 electron. A positive imbalance makes Vzz more positive, but uneven p orbitals, which aren't counted, often outweigh it.", "Where the asymmetry is near 1, Vzz's sign and axis say little.", "The remaining notes are on the crystal's structure and ground state.", "Its volume ends 6% smaller than in the measured structure from which it began. The calculation leaves out thermal and zero-point expansion."]}, "run_times": {"this_property": ["r²SCAN+rVV10 single point with electric field gradients (48 atoms, 96 k-points): 26 s on 16 vCPUs (AMD EPYC).", "r²SCAN+rVV10 single point (48 atoms, 96 k-points): 31 s on 16 vCPUs (AMD EPYC).", "Together these used 15 vCPU-minutes."]}}